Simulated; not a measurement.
{"formula": "LiSrBO3", "space_group": "P2_1/c", "property": "the band gap in LAK, TASK, mTASK or HLE17, semilocal stand-ins for a hybrid", "method": {"name": "a meta-GGA made for gaps, starting from the crystal as relaxed in r²SCAN", "program": "VASP 6.6.1", "settings": {"functional": "TASK"}, "run_in": "TASK", "in_general": "Each meta-GGA is self-consistent on the ground state's structure and magnetic order, without spin–orbit coupling. Against measured gaps, our mean signed errors for s–p semiconductors and for insulators over 4.5 eV were: TASK +0.1 and −0.5 eV, mTASK +0.4 and +0.5, LAK −0.2 and −2.4, HLE17 −0.3 and −1.7, and r²SCAN −0.6 and −2.5. All were low for oxides with empty d shells, and TASK averaged −0.7 in oxides and fluorides. VASP gives the levels, and our own scripts find the band edges. Any check in GPAW calls Libxc through a wrapper of our own for LAK and HLE17, and makes some of its PAW files afresh."}, "structure": {"cell": {"a": 6.478, "b": 6.699, "c": 7.682, "beta": 122.64}, "sites": [["Li", "4e", 0.0915, 0.0918, 0.1937], ["Sr", "4e", 0.3347, 0.6238, 0.135], ["B", "4e", 0.2359, 0.135, 0.9256], ["O", "4e", 0.0582, 0.1123, 0.7168], ["O", "4e", 0.2574, 0.5098, 0.5621], ["O", "4e", 0.3851, 0.1997, 0.4924]], "relaxed_in": "r²SCAN", "starting_structure": "a measured one from the Crystallography Open Database"}, "values": {"band_gap_in_TASK_in_eV": 7.11, "excess_of_the_least_direct_gap_over_the_band_gap_in_TASK_in_eV": 0.06}, "notes_on_the_results": {"notes": ["Band gap in TASK, by VASP, on the structure that r²SCAN gave: 7.11 eV, indirect, from the zone-boundary point k = (0.5, 0, 0) to Γ. The least direct gap is 7.17 eV, at the zone-boundary point k = (0.5, 0, 0). Here k is in the reciprocal axes of the conventional cell.", "Band gap in r²SCAN itself, by our DFT code in the ground state: 5.16 eV, indirect, from the zone-boundary point k = (0.5, 0, 0) to Γ."]}, "run_times": {"this_calculation": ["VASP, TASK ground state and band-edge search (24 atoms, 36 k-points): 5.2 min on 16 vCPUs (AMD EPYC)."]}}